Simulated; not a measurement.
{"formula": "LaAgSb2", "space_group": "P4/nmm", "property": "relaxed structure and ground state", "method": {"name": "r²SCAN0", "program": "dft", "in_general": "The crystal is relaxed with density functional theory in a plane-wave PAW code, using r²SCAN0, a hybrid of r²SCAN with a quarter of exact exchange, with spin. DFT starts from a learned potential's guess (PET-MAD or PET-OMat) where that lies near the starting structure, and from the starting structure too where the guess goes far. A few collinear magnetic orders are tried wherever a moment survives, and the relaxation keeps the starting symmetry unless such an order lowers it. All this is at 0 K, for perfectly ordered crystals, without zero-point energy, spin–orbit coupling, a Hubbard U or long-range dispersion forces. Here r²SCAN relaxes each crystal first and searches its magnetic orders. r²SCAN0 then relaxes it again on a coarser k-mesh, and its energy is corrected to the usual mesh by the change that r²SCAN shows between the two. In HSE06, where we tested it, that leaves an error of about 2 meV per atom in an insulator, and up to 20 in a metal. Where both functionals give a crystal no moments and a gap of over 0.15 eV, and r²SCAN shows that the coarser mesh displaces its structure, that is corrected in the same way."}, "notes": ["r²SCAN0 began from r²SCAN's result, and ran on a coarser k-mesh. Its energy is corrected to the usual mesh by the change that r²SCAN shows between the two, which in a metal leaves it uncertain by 5 to 20 meV per atom."], "values": {"volume_Å3_per_atom": 26.64, "density_g_per_cm3": 7.64, "formation_energy_eV_per_atom": -0.973, "band_gap_eV": 0.0, "magnetic_order": "none"}, "structure": {"origin_choice": 2, "cell": {"a": 4.377, "c": 11.125}, "sites": [["La", "2c", 0.25, 0.25, 0.262], ["Ag", "2a", 0.75, 0.25, 0], ["Sb", "2b", 0.75, 0.25, 0.5], ["Sb", "2c", 0.25, 0.25, 0.8323]], "relaxed_in": "r²SCAN0", "starting_structure": "a calculated one from the Materials Project", "before_relaxation": {"space_group": "P4/nmm", "origin_choice": 2, "cell": {"a": 4.403, "c": 11.067}, "sites": [["La", "2c", 0.25, 0.25, 0.263], ["Ag", "2a", 0.75, 0.25, 0], ["Sb", "2b", 0.75, 0.25, 0.5], ["Sb", "2c", 0.25, 0.25, 0.8333]]}}, "notes_on_the_results": {"notes": ["Relaxed LaAgSb₂: space group P4/nmm, 8 atoms in the primitive cell, 26.64 Å³ per atom, 7.64 g/cm³", "Neighbours: La has 8 Sb (4 at 3.27 and 4 at 3.43 Å) and 4 Ag at 3.65 Å. Ag has 4 Sb at 2.88 Å, 4 Ag at 3.09 Å and 4 La at 3.65 Å. Sb1 has 4 Sb at 3.09 Å and 4 La at 3.43 Å. Sb2 has 4 Ag at 2.88 Å and 4 La at 3.27 Å.", "Formation energy: −0.973 eV per atom, from double hcp La (space group P6_3/mmc), fcc Ag (space group Fm-3m) and rhombohedral Sb (space group R-3m).", "Magnetism: no moments. No lower state with moments came from a search in r²SCAN.", "r²SCAN had relaxed the crystal to 26.88 Å³ per atom.", "Band gap (r²SCAN0): none, so it is a metal."]}, "run_times": {"this_calculation": ["r²SCAN single point, 7 runs (8 atoms): from 5 s (144 k-points, light settings) to 10 s (384 k-points) on 4 vCPUs (AMD EPYC), summing to 53 s.", "r²SCAN relaxation (8 atoms, 196 k-points, 5 steps): 13 s on 4 vCPUs (AMD EPYC).", "r²SCAN relaxation (8 atoms, 384 k-points, 5 steps): 8 s on 16 vCPUs (AMD EPYC).", "r²SCAN0 relaxation (8 atoms, 64 k-points, 4 steps): 3.1 min on 16 vCPUs (AMD EPYC).", "Together these used 56 vCPU-minutes."]}}